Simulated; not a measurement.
{"formula": "K(H3PO4)(H2PO4)", "space_group": "P2_1/c", "property": "orbital make-up of the electronic states", "method": {"name": "r²SCAN, with Löwdin's projections of the states", "program": "our DFT code", "known_error": "In our tests on 61 crystals, our DFT code and VASP agreed within 0.05 eV on a centre and 1 point on a share nine times in ten, but another choice of orbitals often changes a share by 10 to 60% of itself, and typically moves a centre by 0.1 eV, or by 0.3 for an early metal's d and 0.7 for a metal's p."}, "notes": ["Our DFT code projects the states on free atoms' orbitals, made orthogonal by Löwdin's method, and our own script averages over energy, so counts and shares are approximate.", "A shell's centre is the mean energy of the middle 80% of its filled states, over all its element's atoms, and its marks are the means around their 10% and 90% points. Its count includes its share of the bonds, so a formally empty shell has one too.", "What a shell has below the lowest energy that is counted, as in the 2s bands of N, O and F, is left out, so its count can be short.", "Energies are from the valence-band top, and states are counted down to −12 eV, or −17 for K 3p. A shell may have gaps between its marks, so its centre is a mean and needn't be a level. Weight in a distant band can pull a mark far out, and the centre too.", "The shares of the highest filled and the lowest empty state are means over any states that are degenerate with them. Those within 0.3 eV can differ, since a flatter band nearby can outweigh that state.", "The remaining notes are on the crystal's structure and ground state.", "The gap in r²SCAN is typically 20 to 30% too narrow, by our tests."], "caution": "Some of these results are doubtful; see the notes after them.", "values": {"filled_shells": {"K 3p": {"electrons_per_atom": 6.0, "centre_eV": -10.57, "lower_mark_eV": -10.7, "upper_mark_eV": -10.5}, "H 1s": {"electrons_per_atom": 0.4, "centre_eV": -7.31, "lower_mark_eV": -9.2, "upper_mark_eV": -3.8}, "P 3p": {"electrons_per_atom": 1.1, "centre_eV": -5.14, "lower_mark_eV": -7.7, "upper_mark_eV": -2.3}, "O 2p": {"electrons_per_atom": 5.0, "centre_eV": -2.75, "lower_mark_eV": -7.4, "upper_mark_eV": -0.4}}, "shares_within_0.3_eV_of_the_valence_band_top_percent": {"O 2p": 98, "the rest": 1}, "shares_within_0.3_eV_of_the_conduction_band_bottom_percent": {"H 1s": 14, "O 2p": 3, "P 3p": 1, "the rest": 83}, "shares_of_the_highest_filled_state_percent": {"O 2p": 99, "the rest": 1}, "shares_of_the_lowest_empty_state_percent": {"H 1s": 13, "O 2p": 1, "the rest": 85}}, "structure": {"cell": {"a": 7.86, "b": 10.654, "c": 9.596, "beta": 114.74}, "sites": [["K", "4e", 0.2141, 0.1262, 0.1349], ["H", "4e", 0.0215, 0.708, 0.6773], ["H", "4e", 0.1247, 0.0301, 0.4504], ["H", "4e", 0.3036, 0.581, 0.3688], ["H", "4e", 0.4379, 0.077, 0.694], ["H", "4e", 0.4307, 0.7444, 0.0194], ["P", "4e", 0.1171, 0.068, 0.7285], ["P", "4e", 0.3475, 0.7221, 0.711], ["O", "4e", 0.0727, 0.4953, 0.8386], ["O", "4e", 0.0842, 0.1999, 0.7788], ["O", "4e", 0.1408, 0.7113, 0.6093], ["O", "4e", 0.2079, 0.0764, 0.6184], ["O", "4e", 0.243, 0.4996, 0.3816], ["O", "4e", 0.4008, 0.7023, 0.3575], ["O", "4e", 0.4233, 0.5835, 0.7513], ["O", "4e", 0.4571, 0.7137, 0.1257]], "relaxed_in": "r²SCAN", "starting_structure": "a calculated one from the Materials Project"}, "ground_state": {"method": "r²SCAN", "program": "our DFT code", "energy_above_hull_meV_per_atom": 0, "magnetic_order": "none"}, "notes_on_the_results": {"notes": ["The highest energy at which K 3p holds most of the states is −10.49 eV, and the next band begins 0.80 eV above that.", "The rest of the states lies in shells that aren't named, such as most elements' outer s, or in no orbital, as between the atoms. At the conduction-band bottom it is so large that the named shells are a poor description. Most metals' empty p shells aren't projected on, so their neighbours' counts and shares take in part of that weight."]}, "run_times": {"this_property": ["Our DFT code, r²SCAN single point with density of states (64 atoms, 36 k-points, 336-point k-mesh for the density of states): 2.9 min on 16 vCPUs (AMD EPYC)."]}}